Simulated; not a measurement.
{"material": "amorphous Al₆₈Hf₁₉Si₁₃ oxide", "nominal_atomic_percent": {"Al": 25.56, "Hf": 7.14, "O": 62.41, "Si": 4.89}, "how_its_cells_were_made": "The learned potential PET-MAD-S 1.6 cooled 6 melts of about 102 atoms (starting temperature 2900 to 3600 K) at 63 to 79 K/ps, with its pressure corrected to DFT's, to 45% of their starting temperature, and then to 300 K in a few ps. VASP, in r²SCAN+rVV10 without spin, then relaxed each glass's atoms and volume at 0 K. Springs kept the hot anions from pairing. So fast a quench leaves more disorder than a real glass has, and the composition may really crystallise or unmix.", "cell": "Number 6 of 6. One cell's values scatter about the glass's.", "atoms_in_the_cell": {"Al": 26, "Hf": 7, "O": 63, "Si": 5}, "structure": {"method": "A learned potential's quench, last relaxed in r²SCAN+rVV10 by our DFT code.", "cubic_cell_side_angstrom": 10.54, "positions_angstrom": {"Al": [[5.73, 1.26, 0.54], [0.82, 5.49, 6.13], [2.77, 6.47, 7.86], [9.75, 7.41, 2.89], [8.62, 9.54, 7.76], [8.59, 4.83, 1.96], [8.49, 9.54, 4.99], [5.73, 3.93, 2.49], [8.13, 2.28, 1.27], [7.29, 1.84, 8.78], [4.49, 7.92, 9.72], [5.29, 9.2, 1.97], [1.8, 0.98, 8.05], [3.79, 4.75, 6.06], [10.3, 0.54, 10.46], [4.45, 2.04, 7.8], [8.25, 10.1, 2.24], [8.46, 2.19, 4.22], [3.64, 9.5, 7.75], [3.5, 5.08, 0.47], [2.5, 2.22, 1.22], [0.7, 5.73, 0.25], [2.19, 3.91, 8.98], [9.34, 4.07, 9.45], [4.05, 7.68, 4.43], [2.85, 10.26, 0.39]], "Hf": [[0.9, 8.84, 5.77], [9.65, 1.73, 6.98], [1.44, 2.58, 4.63], [3.92, 0.06, 4.97], [5.93, 7.58, 6.81], [9.28, 7.8, 10.25], [2.46, 5.14, 3.28]], "O": [[4.34, 9.05, 0.5], [0.85, 4.78, 4.55], [7.47, 1.41, 10.41], [6.29, 2.51, 1.68], [9.77, 10.15, 6.38], [2.85, 5.52, 9.37], [3.1, 8.0, 8.65], [5.85, 7.07, 4.69], [0.54, 4.28, 9.63], [9.09, 7.83, 8.03], [4.43, 6.1, 7.15], [7.25, 7.36, 10.45], [8.57, 3.02, 8.28], [2.99, 3.41, 0.03], [9.28, 0.86, 1.41], [1.39, 7.14, 6.63], [2.16, 4.8, 7.13], [3.13, 3.63, 4.84], [8.25, 6.36, 3.33], [3.96, 1.05, 1.07], [5.17, 1.51, 4.55], [8.82, 3.7, 0.51], [5.02, 3.3, 6.6], [8.44, 3.28, 2.86], [2.27, 8.77, 4.3], [7.49, 8.85, 3.63], [9.39, 9.71, 9.61], [2.9, 10.49, 9.15], [2.02, 5.55, 1.3], [1.09, 1.92, 6.64], [2.26, 0.84, 4.33], [9.22, 8.64, 1.69], [3.44, 7.21, 2.74], [9.76, 6.02, 1.37], [9.78, 5.44, 6.8], [8.83, 5.72, 9.23], [4.66, 9.32, 3.57], [8.45, 0.45, 3.86], [4.88, 6.35, 0.06], [6.81, 5.13, 1.53], [1.41, 0.95, 0.56], [1.82, 3.07, 2.62], [0.93, 7.07, 3.01], [3.36, 6.08, 4.89], [0.56, 7.24, 10.0], [5.55, 1.94, 9.14], [7.96, 0.63, 7.76], [6.55, 10.33, 1.55], [5.9, 4.05, 4.21], [0.15, 1.24, 8.81], [9.85, 8.42, 4.49], [2.01, 10.01, 6.92], [7.46, 8.96, 6.35], [7.24, 6.15, 7.13], [6.06, 7.48, 2.15], [7.39, 2.41, 5.6], [5.45, 8.67, 8.44], [4.2, 4.6, 2.08], [9.93, 2.41, 5.07], [1.97, 9.2, 1.56], [4.35, 0.51, 6.96], [2.84, 2.46, 8.24], [4.21, 8.66, 6.03]], "Si": [[8.73, 6.26, 7.69], [2.11, 8.15, 2.73], [5.86, 2.8, 5.23], [6.31, 6.51, 0.82], [6.96, 7.34, 3.57]]}}, "density": {"method": "The volume that VASP's r²SCAN+rVV10 gave after the learned potential's quench.", "known_error": "It was 4% from the measured density (root mean square) in 45 oxide glasses and dense films.", "g_per_cm3": 4.4}, "thermal_conductivity": {"method": "Calculated by the harmonic theory of Allen and Feldman, in r²SCAN+rVV10 without spin, by our plane-wave PAW DFT code. That relaxed the cell's atoms again at its volume, to 0.003 eV/Å, and found its force constants by perturbation theory, at 500 eV and Γ. They were interpolated to 4×4×4 wavevectors, with the long-ranged forces of the Born charges. A mode's diffusivity sums its couplings to the others by the heat flux, and we gave that sum's delta function a Gaussian's standard deviation of 1.4 meV, which is four spacings of the lower half of the modes. The modes have Bose–Einstein statistics, and the structure is frozen at every temperature. Anharmonicity, the long free paths of sound waves, any electrons' heat and a film's interfaces are left out.", "known_error": "It usually reads low, and it failed its check on films. For about 55 bulk oxide glasses at room temperature, it gave a median 0.8 of the measured value, and 0.65 to 1.1 for eight in ten. About a quarter of those were measured as diffusivities, which we multiplied by our own heat capacities. For 19 oxide and nitride films the median was 0.8 too, but that range was 0.5 to 1.6, and it predicted the changes between one laboratory's films no better than assuming none. In–Zn and In–Ga–Zn oxides read 0.45 to 0.75, and no oxide of Hf or Zr could be checked. Other temperatures are nearly unchecked, and the cold values can be much lower still, as Si₃N₄'s was at 100 K.", "at_300_k_w_per_m_k": 1.03, "along_x_y_and_z_at_300_k_w_per_m_k": [1.04, 1.07, 0.993], "by_temperature_w_per_m_k": {"100 K": 0.403, "150 K": 0.628, "200 K": 0.804, "250 K": 0.936, "300 K": 1.03, "400 K": 1.16, "500 K": 1.23, "600 K": 1.28}}, "dielectric_response": {"method": "Perturbation theory in r²SCAN+rVV10 by our DFT code, on a shifted 2×2×2 mesh, with the ions' part from the harmonic modes at Γ. One soft mode can dominate that part in a cell.", "known_error": "These weren't themselves checked against measurements. In 356 oxide cells both constants were a median 2% above those of a method in VASP, whose static constant erred by about 25% against measured oxides. That one was 1.6 to 1.8 times too high for five of nine films with much La or Zr, and only 0.4 to 0.6 of the four highest measured constants, those of Nb₂O₅, SrTa₂O₆, LaLuO₃ and a bismuth borate.", "electronic_dielectric_constant": 3.0, "static_dielectric_constant": 8.52, "mean_born_charges_e": {"Al": 2.84, "Hf": 4.42, "O": -1.92, "Si": 3.21}}, "run_times": ["r²SCAN+rVV10 relaxation, perturbation theory with a field and Allen–Feldman sums in our DFT code (101 atoms): 486 s on 16 vCPUs (AMD EPYC)."]}